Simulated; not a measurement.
{"formula": "Zn3InGaO6", "space_group": "R3m", "property": "point defect", "of": {"defect": "Ga on In's site"}, "method": {"name": "DD-RSH-CAM supercell at one k-point, with the atoms held where r²SCAN left them after a search in PBEsol, and corrected for its size", "program": "VASP 6.6.1, with our DFT code for the band gap and the permittivities, and pydefect 0.10.1 for the correction"}, "notes": ["Charges from +2 to −2 were calculated, in a supercell of 99 atoms whose images lie 9.9 Å apart. There, at one mean-value k-point, away from Γ, VASP relaxed 16 defect structures with PBEsol, and then, with r²SCAN, the best at each charge that the defect held. A relaxation stops, often at its first step in the second functional, once it is predicted to gain under 4 meV more in the first or 8 meV in the second, and that gain is counted. One that runs out of steps may have up to 50 meV left. The size correction (after Kumagai and Oba) uses a static permittivity of 9.6 to 11.5 by axis.", "An electron that might trap itself beside it wasn't sought. This Ga has no valence electron left to give once the defect's charge is 0, so at +2 the further holes are on the host's atoms. Only the nearest neighbours are listed, so longer bonds may be left out.", "In our tests on nine oxides of Zn, Cd or main-group metals, DD-RSH-CAM's gap was always wider than the measured one, by 0.7 eV on average. So this gap may be too wide, and levels may lie nearer one edge or both than is given.", "The remaining notes are on the crystal's structure and ground state.", "The gap of an oxide of Zn, Cd, In or tetravalent Sn in r²SCAN is often half the real one."], "caution": "Some of these results are doubtful; see the notes after them.", "values": {"host_band_gap_eV": 4.21, "stable_charges": [2, 0], "further_charges_may_be_stable": true, "transition_levels": [{"charges": "+2/0", "above_valence_band_eV": 0.59, "below_conduction_band_eV": 3.62}]}, "structure": {"cell": {"a": 3.288, "c": 41.393}, "sites": [["Zn", "3a", 0, 0, 0], ["Zn", "3a", 0, 0, 0.1243], ["Zn", "3a", 0, 0, 0.5197], ["In", "3a", 0, 0, 0.2599], ["Ga", "3a", 0, 0, 0.3955], ["O", "3a", 0, 0, 0.0624], ["O", "3a", 0, 0, 0.1719], ["O", "3a", 0, 0, 0.3481], ["O", "3a", 0, 0, 0.4431], ["O", "3a", 0, 0, 0.5671], ["O", "3a", 0, 0, 0.9528]], "relaxed_in": "r²SCAN", "starting_structure": "a calculated one from the Materials Project"}, "ground_state": {"method": "r²SCAN", "program": "our DFT code", "energy_above_hull_meV_per_atom": 14, "magnetic_order": "none"}, "notes_on_the_results": {"notes": ["VASP then ran DD-RSH-CAM on two of the defect's structures and on the perfect cell, with the atoms held. Those are the states that were stable in r²SCAN or might become so, and the hybrid hasn't tested any other charge. The valence-band top is the perfect cell's highest level, moved by r²SCAN's step from its k-point to the true top, and the gap of 4.2 eV is DD-RSH-CAM's by our DFT code. DD-RSH-CAM's share of exact exchange falls from 100% at short range to 24% at long range, which is the inverse of the crystal's electronic permittivity, and is half way between at 0.3 Å.", "As the Fermi level rises through the gap, the defect's charge goes from +2 to 0. (+2/0) lies 0.59 eV above the valence-band top and 3.62 eV below the conduction-band bottom. It takes more than one electron at once, and there the charge +1 lies at most 0.59 eV higher (which is what a free hole adds to the charge of 0), so the size of any negative U isn't known. No negative state was found to be stable in the gap.", "Counting from the valence-band top, the study from r²SCAN's energies, in HSE06's gap of 2.8 eV, has no level in the gap.", "At a charge of 0, it has 6 O at 2.05 Å, where In had 6 O at 2.19 Å. At a charge of +2, it has 6 O at 1.91 to 2.05 Å, where In had 6 O at 2.19 Å, and lies 0.3 Å off the site.", "At a charge of +2, DD-RSH-CAM leaves a force of 1.2 eV/Å, net of any in the perfect cell, on an atom, so that state might gain up to some tenths of an eV by relaxing."], "on_the_method": {"known_error": "This sort of defect wasn't checked systematically, but donors' levels deeper than 0.1 eV were 0.4 eV from measured ones on average, and anion vacancies' 0.2 eV."}}, "run_times": {"this_property": ["Our DFT code, r²SCAN DFPT permittivity and Born charges with their ground state (11 atoms, 128 k-points, further k-points of its own for the field's response): 85 s on 4 vCPUs (AMD EPYC 9R45).", "Our DFT code, RPA@r²SCAN dielectric matrix at one q-point with its ground state (11 atoms, 16 k-points, 1,160 empty bands, 150 eV screening cutoff): 30 s on 16 vCPUs (AMD EPYC).", "Our DFT code, DD-RSH-CAM single point (11 atoms, 100 k-points): 48 s on 16 vCPUs (AMD EPYC).", "Our DFT code, DD-RSH-CAM's screened stand-in single point with band energies (11 atoms, 100 k-points, bands at 1 k-point): 71 s on 16 vCPUs (AMD EPYC).", "Our DFT code, r²SCAN single point (11 atoms, 100 k-points): 7 s on 4 vCPUs (Intel Xeon Platinum 8488C).", "Our DFT code, HSE06 single point with band energies (11 atoms, 100 k-points, bands at 1 k-point): 48 s on 16 vCPUs (AMD EPYC).", "Our DFT code, r²SCAN single point with band energies (11 atoms, 169 k-points, bands at 4 k-points): 10 s on 4 vCPUs (AMD EPYC).", "Our DFT code, r²SCAN DFPT Γ-point phonons, permittivity and Born charges with their ground state (11 atoms, 128 k-points, further k-points of its own for the field's response): 62 s on 16 vCPUs (AMD EPYC).", "pydefect, finite-size charge corrections, 18 runs: 2 to 5 s each on 4 vCPUs, summing to 43 s.", "Its runs, timed or not, include those on the perfect crystal, and the semilocal search for the defect's structures."]}}